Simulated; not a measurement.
{"property": "core-level binding energies and their shifts (XPS)", "surface": "hydroxylated anatase TiO₂(001), with 4.7 terminal OH per nm²", "species": "What this step leaves on the surface.", "step": "Surface group's replacement, on hydroxylated anatase TiO₂(001), with 4.7 terminal OH per nm²: aniline replaces a surface OH with NHPh, releasing H₂O", "equation": "OH* + aniline → NHPh* + H₂O", "notation": "A star marks what is bound to the surface.", "molecules": ["aniline", "H₂O, water"], "structure_from": "r²SCAN+rVV10 in our DFT code relaxed it, after a search with a learned potential. In that functional the step's energy is +0.42 eV, where a negative one is downhill. That doesn't show that the step occurs, and the product may have lower forms.", "series": ["Core levels after a step on several surfaces: aniline replaces a surface OH with NHPh, releasing H₂O, changing the surface", "Core levels after a step on hydroxylated anatase TiO₂(001), with 4.7 terminal OH per nm²: HY replaces a surface OH with Y, releasing H₂O, changing the molecule HY"], "slab": "The slab was cut from the bulk crystal, with 4 trilayers, of which the lowest 2 are held. Split water has opened every third row of its Ti–O–Ti bridges, at places that were sought with the learned potential PET-MAD and ranked in r²SCAN+rVV10. Its back has the same ending, which is held too. Here its cell has 77 O, 36 Ti, 17 H, N and 6 C in all, on 1.28 nm², which makes 0.78 of the added species per nm². The spacing of the opened rows is this cell's, and the slab leaves out the real clean face's reconstruction. One OH in six gives no hydrogen bond.", "definition": "A binding energy is the energy that takes one electron out of that atom's core shell, with the other electrons relaxed and the nuclei held, as in the main line of an X-ray photoelectron spectrum (XPS). It counts from the clean face's vacuum level, with the substrate's own lines held where they are on the clean face, as spectra are aligned in practice. A measured spectrum counts from the sample's Fermi level, and so lies several eV lower, so it's the distances between the lines here, the substrate's included, that compare with one. A shift is this line less the other, so that a positive one is a higher binding energy. Its initial-state part is the change in the depth of the shell's Kohn–Sham level without a hole, and its final-state part is the rest, which is negative where the hole is better screened. Satellites, multiplets and vibrations are left out.", "method": "Plane-wave PAW DFT in VASP 6.6.1, in r²SCAN, HSE06 and PBEsol, all on that one structure, with a cutoff of 450 eV, real-space projectors, Gaussian smearing of 0.05 eV, a shifted 2×2 mesh, and the Coulomb kernel cut off across the vacuum. The PAW files are O, Ti_sv, H, N_GW and C. Each energy is the difference of two self-consistent total energies, with and without the hole (ΔSCF). The hole is spherical and has no spin, and the rest of the core is frozen. The runs have no spin. The electron leaves the slab. Our own classical correction turns the thin slab, with a hole in every cell, into a thick solid with one hole. It treats the hole as a charge in a layered dielectric (after Komsa and Pasquarello, Phys. Rev. Lett. 110, 095505, 2013), whose permittivity is the slab's own answer to a field in r²SCAN. With a hole the bands' fillings are held, with few or no empty bands, so VASP's warnings of too few bands and of their order are expected. The energy is minimised until a step gains under 3 meV, or for at most 16 steps (twice, if those still gain over 30), in PBEsol from the ground state's orbitals, and then in each other functional from the last one's. That aims at the state which grows out of the ground state, though where the hole pulls an empty level down, electrons can drift into it. HSE06 took one point of that mesh, plus r²SCAN's change from there to the whole mesh. Charges are Bader's, from critic2, and count the hole's own. They're only a rough guide to a shift, since a hole makes its atom's basin swell, and the border between two atoms of one element moves easily. So a species' gain of Bader electrons overstates what the hole draws from the slab, most of all where its atom is bonded to the surface. A bond here is a distance within about 0.4 Å of the sum of two covalent radii.", "scale": "The calculation gives only differences, so each functional is made to match one measured line of each element, which no shift depends on: N 1s at 405.52 eV in NH3 gas (as given by Jana and Herbert, 2023); C 1s at 290.84 eV in CH4 gas (as given by Wang and Chong, 2025); Ti 2p3/2 at 453.8 eV from the Fermi level in titanium (as given by the X-Ray Data Booklet), with HSE06 made to match r²SCAN on TiCl4 gas instead; O 1s at 539.9 eV in H2O gas (as given by Ozaki et al., 2016). ", "known_errors": "Our lab check was on OH, water and small molecules on oxides, half of them on TiO₂. r²SCAN missed 14 measured shifts between two lines of one element in one sample by 0.30 eV on average, or 11% of their mean size (HSE06 by 0.31 eV and PBEsol by 0.29 eV), and by 1.1 at most, and had the right sign in 14 of the 14 of 0.2 eV or more. It missed 4 distances between lines of unlike elements by 0.34 eV on average, or 0.16% (HSE06 by 0.26 eV and PBEsol by 0.53 eV), and by 0.5 at most. That met our own marks. A transition metal's own line in a compound is less sure: r²SCAN missed 6 measured shifts of Ti, Cr, Fe and Co between gases by 0.45 eV on average, or 18% (HSE06 by 0.30 eV). The scale of Ti is set in a metallic crystal, and carries over to other materials less well. On such scales r²SCAN's binding energies of gases were off from measurements by -0.1 to +0.1 eV for Sn, -1.2 to -0.3 eV for Ti, -1.1 to -0.3 eV for Cr, +0.3 to +0.4 eV for Fe and +0.2 to +0.9 eV for Co (at most 0.3%), and no other element was tested. A distance between such a line and another element's has that error too, and shifts between like compounds should be surer. On the molecules by which we chose the PAW files, r²SCAN's shifts differed on average from those of all-electron PySCF, whose whole core relaxes, by 0.04 eV for N (1%; 8 molecules; 0.02 eV in the final-state part alone), 0.05 eV for C (1%; 10 molecules; 0.03 eV in the final-state part alone), 0.09 eV for Ti (3%; 3 molecules; 0.10 eV in the final-state part alone) and 0.03 eV for O (2%; 8 molecules; 0.05 eV in the final-state part alone). In tests on a few insulators and semiconductors, a line moved by 0.03 eV on average and 0.16 at most with the holes twice as far apart, at the same coverage (21 holes, in PBEsol); by 0.03 eV on average and 0.10 at most with a thicker slab (9 holes, in PBEsol); by 0.01 eV on average and 0.08 at most with a finer k-mesh (15 holes, in PBEsol); by 0.03 eV on average and 0.13 at most with a cutoff of 600 eV and exact projectors (9 holes, in r²SCAN). Between our thin slabs of one compound, the distance of the substrate's own lines from each other varies by up to about 0.4 eV (0.7 in SrTiO₃). No shift of a surface species from a free molecule was checked against measurements, and such a one also has the error of the face's vacuum level. The lines are for this coverage, and include the field of the species in the other cells. In three PBEsol tests outside metals, a quarter of the coverage moved a line by 0.14 to 0.37 eV, or 14 to 27% of the species' change to the vacuum level. A line also depends on its structure: bonds 0.02 Å shorter moved one molecule's Hf 4f by 0.22 eV.", "substrate": {"about": "Its own lines are of a hole on one atom near the clean slab's middle, which is only 5 Å under its outermost atoms, moved by their initial-state shifts to the mean of that element's atoms there.", "binding_energy_eV": {"Ti 2p3/2": {"r²SCAN": 463.5, "HSE06": 463.84, "PBEsol": 463.03}, "O 1s": {"r²SCAN": 535.65, "HSE06": 535.76, "PBEsol": 535.69}}, "standard_deviation_of_those_atoms'_levels_in_r²SCAN_eV": {"Ti": 0.06, "O": 0.12}, "electronic_permittivity_in_the_slab's_middle_in_r²SCAN": 5.7, "change_of_the_vacuum_level_from_the_clean_face's_in_r²SCAN_eV": -0.32}, "lines": [{"line": "N 1s", "atom": "N1", "which_is": "N in C6H6N, bonded to H and C, and to Ti of the surface", "atoms_like_it_with_itself": 1, "bond_lengths_ang": {"H": [1.02], "C": [1.38], "surface Ti": [1.9]}, "height_over_the_clean_face's_outermost_heavy_atom_ang": 0.2, "binding_energy_eV": {"r²SCAN": 402.97, "HSE06": 403.04, "PBEsol": 403.04}, "shifts": [{"from": "free aniline's N bonded to 2 H and C", "eV": {"r²SCAN": -2.31, "HSE06": -2.24, "PBEsol": -2.27}, "initial-state_part_in_r²SCAN_eV": 0.2, "final-state_part_in_r²SCAN_eV": -2.51}], "in_r²SCAN": {"bader_charge_without_and_with_the_hole_e": [-1.32, -1.24], "species'_gain_of_bader_electrons_with_the_hole": 0.39, "correction_for_the_hole's_images_already_included_eV": 2.65}}, {"line": "C 1s", "atom": "C2", "which_is": "C in C6H6N, bonded to N and 2 C", "atoms_like_it_with_itself": 1, "bond_lengths_ang": {"N": [1.38], "C": [1.41, 1.41]}, "height_over_the_clean_face's_outermost_heavy_atom_ang": 1.3, "binding_energy_eV": {"r²SCAN": 290.71, "HSE06": 290.82, "PBEsol": 290.73}, "shifts": [{"from": "free aniline's C bonded to N and 2 C", "eV": {"r²SCAN": -0.63, "HSE06": -0.59, "PBEsol": -0.67}, "initial-state_part_in_r²SCAN_eV": 0.78, "final-state_part_in_r²SCAN_eV": -1.41}], "in_r²SCAN": {"bader_charge_without_and_with_the_hole_e": [0.44, -0.82], "species'_gain_of_bader_electrons_with_the_hole": 0.23, "correction_for_the_hole's_images_already_included_eV": 2.91}}, {"line": "C 1s", "atom": "C3", "which_is": "C in C6H6N, bonded to H and 2 C", "atoms_like_it_with_itself": 5, "bond_lengths_ang": {"H": [1.08], "C": [1.39, 1.41]}, "height_over_the_clean_face's_outermost_heavy_atom_ang": 2.4, "binding_energy_eV": {"r²SCAN": 289.25, "HSE06": 289.32, "PBEsol": 289.32}, "shifts": [{"from": "free aniline's C bonded to H and 2 C (the mean of 2 such atoms, at 289.86 eV in r²SCAN)", "eV": {"r²SCAN": -0.61, "HSE06": -0.6, "PBEsol": -0.64}, "initial-state_part_in_r²SCAN_eV": 0.78, "final-state_part_in_r²SCAN_eV": -1.39}], "in_r²SCAN": {"bader_charge_without_and_with_the_hole_e": [-0.03, -1.26], "species'_gain_of_bader_electrons_with_the_hole": 0.23, "range_of_the_like_atoms'_initial-state_shifts_from_this_one_eV": [-0.07, 0.18], "correction_for_the_hole's_images_already_included_eV": 2.94}}, {"line": "Ti 2p3/2", "atom": "Ti4", "which_is": "surface Ti bonded to 4 O, and to N of the species", "atoms_like_it_with_itself": 1, "bond_lengths_ang": {"O": [1.79, 1.93, 1.97, 2.08], "species N": [1.9]}, "height_over_the_clean_face's_outermost_heavy_atom_ang": -1.5, "binding_energy_eV": {"r²SCAN": 462.37, "HSE06": 462.43, "PBEsol": 462.06}, "shifts": [{"from": "the substrate's own line", "eV": {"r²SCAN": -1.13, "HSE06": -1.41, "PBEsol": -0.97}, "initial-state_part_in_r²SCAN_eV": -0.99, "final-state_part_in_r²SCAN_eV": -0.14}], "in_r²SCAN": {"bader_charge_without_and_with_the_hole_e": [2.22, 1.97], "correction_for_the_hole's_images_already_included_eV": 2.68}}], "agreement_of_the_functionals": {"shifts_whose_sign_they_agree_on": 4, "shifts_whose_sign_they_disagree_on": 0, "their_mean_span": "0.16 eV, or 14% of the shifts' mean size"}, "clean_face's_top_atoms'_binding_energies_in_r²SCAN_eV": ["Ti bonded to 5 O, 1.7 Å deep: 463.21"], "structure": {"about": "In Å, with z along the outward normal. The atoms with lines are numbered, and the rest of the species and the slab's nearest atoms follow.", "cell_ang": [[11.325, 0.0, 0.0], [0.0, 11.325, 0.0], [0.0, 0.0, 26.0]], "atoms": ["N1 0.00 0.00 0.00", "C2 -0.73 0.11 1.16", "C3 -0.57 -0.83 2.20", "Ti4 -0.12 0.88 -1.68", "C -1.34 -0.75 3.35", "C -2.27 0.27 3.52", "C -2.42 1.22 2.51", "C -1.67 1.15 1.35", "H 0.62 -0.81 0.02", "H 0.16 -1.63 2.08", "H -1.20 -1.49 4.13", "H -2.87 0.32 4.42", "H -3.14 2.02 2.63", "H -1.78 1.90 0.58", "O -0.19 2.57 -1.11", "O 1.73 0.60 -2.16", "O -2.01 0.59 -2.12", "O -0.14 0.36 -3.70", "O -0.27 8.59 -0.30", "H -3.37 0.07 0.53", "H -1.12 8.87 0.06", "O -3.87 2.50 -1.11", "O 3.57 -0.24 -0.26", "H 3.64 -1.23 -0.19", "O -3.91 -0.25 -0.21", "Ti 1.74 0.33 -4.10", "Ti -2.01 0.34 -4.09", "Ti -3.91 0.82 -1.71", "Ti -0.14 4.20 -1.90", "Ti -0.13 7.50 -1.73"]}, "run_times": ["the ground state of a slab in VASP, in PBEsol and then r²SCAN, with its answer to a field (137 atoms): 2,155 s on 16 vCPUs (AMD EPYC).", "the ground state of a slab in VASP, in PBEsol and then r²SCAN and then HSE06 (137 atoms): 4,593 s on 16 vCPUs (AMD EPYC).", "a core hole of a slab in VASP, in PBEsol and then r²SCAN, 4 runs (137 atoms): 649 to 806 s each on 16 vCPUs (AMD EPYC, Intel Xeon).", "a core hole of a slab in VASP, in PBEsol and then r²SCAN and then HSE06, 4 runs (137 atoms): 3,119 to 3,785 s each on 16 vCPUs (AMD EPYC, Intel Xeon)."]}